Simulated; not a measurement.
{"formula": "MgGaAlTe2Se2", "space_group": "P1", "property": "large polarons", "method": {"name": "r²SCAN+rVV10, by Fröhlich's model and Feynman's solution of it, from the band masses, the Born charges and the vibrations at Γ, with the response to a field in r²SCAN", "program": "dft", "known_error": "In our tests on six simple semiconductors and halides, the electrons' coupling lay within 20% of the value that follows from measurements in five (listed by Devreese, arXiv:cond-mat/0004497) and was half of it in CuCl (whose measured phonon we took from memory), and holes, edges of d or f bands and compounds of Pb, Bi or Po weren't tested."}, "notes": ["Spin–orbit coupling is left out. Where an edge is made of the levels of Te or Se, other than s levels, it can change that carrier's mass severalfold, and the other values change with the mass.", "Masses are in electron masses, at the polar phonons' energy from each band edge, and α is the Fröhlich coupling. The model leaves out short-range forces, which can trap a carrier whatever its α.", "Here k is in the reciprocal vectors of the cell that is given.", "The remaining notes are on the crystal's structure and ground state.", "The gap in r²SCAN+rVV10 is typically 20 to 30% too narrow, by our tests."], "structure": {"cell": {"a": 5.929, "b": 5.993, "c": 6.935, "alpha": 114.31, "beta": 114.51, "gamma": 90.22}, "sites": [["Mg", "1a", 0, 0, 0], ["Ga", "1a", 0.5007, 0.4612, 0.0058], ["Al", "1a", 0.7255, 0.2263, 0.5034], ["Te", "1a", 0.1303, 0.5826, 0.7235], ["Te", "1a", 0.8858, 0.8428, 0.2822], ["Se", "1a", 0.3891, 0.3687, 0.2694], ["Se", "1a", 0.5996, 0.1052, 0.7407]], "relaxed_in": "r²SCAN+rVV10", "starting_structure": "a calculated one from the Open Quantum Materials Database"}, "values": {"electron_frohlich_coupling": 0.633, "electron_polaron_binding_meV": 21, "electron_polaron_mass_m_e": 0.46, "hole_frohlich_coupling": 1.06, "hole_polaron_binding_meV": 35, "hole_polaron_mass_m_e": 1.1, "mean_longitudinal_polar_phonon_meV": 32}, "ground_state": {"method": "r²SCAN+rVV10", "program": "dft", "energy_above_hull_meV_per_atom": 45, "magnetic_order": "none"}, "notes_on_the_results": {"notes": ["ε∞ is 6.33 and ε₀ is 8.96, and 1/ε∞ − 1/ε₀, as a mean over directions, is 0.0466. The longitudinal polar modes that screen most lie between 15 and 45 meV. One mean stands for them only roughly.", "Electrons, at the zone-boundary point k = (0, 0, 0.5): the conductivity mass is 0.42, and α uses ⟨√m⟩² = 0.42. Summed over the polar modes, α is 0.63, and with a mean phonon of 32 meV the length √(ħ/2mω) is 16.7 Å. The polaron is bound by 20.7 meV, and its mass is 0.46. Another valley at Γ, 0.14 eV further from the gap, is left out.", "Holes, at a point near k = (0, 0.29, 0.11): the conductivity mass is 0.89, and α uses ⟨√m⟩² = 1.1. Summed over the polar modes, α is 1.06, and with a mean phonon of 32 meV the length √(ħ/2mω) is 10.2 Å. The polaron is bound by 34.6 meV, and its mass is 1.1. With the band's anisotropy, the coupling is taken to add to the polaron's mass as α = 1.36 would in a round band. By direction and band, the masses run from about 0.39 to 3.2 or more, so one mass stands for them only roughly. Another valley at a point near k = (−0.46, 0.46, 0.01), 0.07 eV further from the gap, is left out."]}, "run_times": {"this_property": ["r²SCAN+rVV10 finite-difference Γ-point phonons with their ground state (7 atoms, 96 k-points): 96 s on 16 vCPUs (AMD EPYC).", "r²SCAN DFPT permittivity and Born charges with their ground state (7 atoms, 96 k-points, further k-points of its own for the field's response): 27 s on 16 vCPUs (AMD EPYC).", "r²SCAN+rVV10 single point with band energies, 2 runs (7 atoms, 4×4×4 k-mesh): 14 s (bands at 189 k-points) and 14 s (bands at 393 k-points) on 16 vCPUs.", "r²SCAN+rVV10 single point with band energies, 6 runs (7 atoms, 4×4×4 k-mesh): from 6 s (bands at 1 k-point) to 33 s (bands at 67 k-points) on 4 vCPUs, summing to 1.8 min.", "Together these used 47 vCPU-minutes."]}}